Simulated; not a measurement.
{"step": "CH3CHO* → CH3CO* + H*", "face": "RhAl(110)", "about": "Part of a network of reactions for the thermal atomic layer deposition of RhAl on itself. The slab was cut from the crystal at rev-vdW-DF2's lattice (a = 2.990 Å), and is 6.4 Å thick, with its lowest 50% of atoms held and Al and Rh outermost. In rev-vdW-DF2 it had the lowest surface energy of 8 endings of 5 low-index faces that aren't polar, each in its smallest cell, at chemical potentials midway between those of the film's equilibria with its two neighbouring solids. In rev-vdW-DF2's tests of this slab with Cl, CO and an adatom, a finer k-mesh than the energies' moved an energy of adsorption by up to 0.04 eV (2.3%), a wider cell (where the site was the same) by 0.009 eV (0.5%), and more held layers by 0.06 eV (3.7%), where the percentages are of those energies' mean size.", "method": "Plane-wave PAW DFT in our DFT code. rev-vdW-DF2 made the structures and vibrations, from starts that learned potentials proposed, and r²SCAN+rVV10, optB88-vdW and RPBE are single points on those structures. optB88-vdW is close kin to rev-vdW-DF2, so their agreement shows little, and RPBE has no dispersion, so it binds large fragments too weakly. A star marks what is adsorbed. Each fragment is alone in its cell on a clean face, where a film that grows is crowded and rough. Energies are electronic, with no zero-point energy unless they say so. The slab is Al32Rh32, with its lowest 32 atoms held, in a cell of 1.01 nm² by 22.5 Å, with a dipole correction. Its k-mesh is 2×2 shifted for structures and 3×3 for energies, which are extrapolated from a Gaussian smearing of 0.2 eV. Each energy had a search for lower electronic states. rev-vdW-DF2's also tested for a magnet, and the other methods have spin only where it found one. Wavenumbers are with the slab held still, so by the reduced mass the stretch of a bond to one of its atoms is too low, by up to about half where that atom is much the lighter. Reactants and products are each at their lowest found, and apart, from runs that aren't among those timed here. Free molecules and solids were relaxed in rev-vdW-DF2 too, in cells and meshes of their own, and each method has one cutoff for them and the slab. Atoms count as bonded within 1.22 times the sum of their covalent radii plus 0.1 Å, and hollows of different stacking aren't told apart.", "search": "The learned potential PET-MAD began 18 scans and 40 guesses with the bonds half made, and refined the lowest, which it also tried at 24 other places. Another learned potential climbed from 32 copies of the lowest tops. DFT tried 4 of the lowest paths, and a lower one may exist. Moves between sites and conformers are taken to be faster than the step. One calculator jumped between all these structures, which is the likely cause of any warning on its trajectory's energy.", "known_errors": ["Against 15 barriers of small molecules on Ru, Rh, Ir and NiAl, derived from measurements (three are those of functionals that match molecular beams, one of them RPBE), the mean absolute error was 0.41 eV (46% of the mean size) in rev-vdW-DF2, 0.50 (55%) in r²SCAN+rVV10, 0.35 (39%) in optB88-vdW and 0.16 (18%) in RPBE. On average rev-vdW-DF2 put the 7 from the gas 0.56 eV (77%) too low, the 5 splittings on the surface 0.29 eV (31%) too low and the 3 recombinations 0.28 eV (22%) too high. In rev-vdW-DF2, 29 differences between them of over 0.2 eV (0.87 on average) were 58% off, and 86% had the right sign. So rev-vdW-DF2 missed our pass mark (0.2 eV and 25%, with differences under 50% off and 85% right in sign). RPBE met it. Trends between faces are barely tested. No measured case had a halogen, a precursor or a large ligand, or was on Mo or a silicide.", "A random 162 steps were searched again on PET-MAD alone, about three times as hard and from another seed. In rev-vdW-DF2 its top was over 0.1 eV lower (about 14% of a typical barrier) in 24, and that much higher in 11. Only 10 of the lower ones were converged saddles that lead to the products, and those were at most 0.5 eV lower.", "As a test of the program alone, VASP made r²SCAN+rVV10 single points on the same structures for 1099 steps of smaller fragments without spin. Its barriers differed from our DFT code's by a mean 0.004 eV (0.6% of their mean size), and by at most 0.03."], "outcome": "The top is a saddle that was converged on DFT's forces, with a negative curvature along its mode. DFT relaxations from its two sides gave the structures before and after it. Those could stop at 0.05 eV/Å, so either may be a shelf and no true minimum.", "top_above_the_reactants_eV": {"rev-vdW-DF2": 0.41, "r²SCAN+rVV10": 0.42, "optB88-vdW": 0.47, "RPBE": 0.37, "range": "0.10 eV, 24% of their mean size (0.06 eV without RPBE)"}, "top_above_the_free_molecule_eV": {"rev-vdW-DF2": -0.63, "r²SCAN+rVV10": -0.78, "optB88-vdW": -0.6, "RPBE": 0.28, "range": "1.06 eV, 185% of their mean size (0.18 eV without RPBE)", "signs": "differ, but only by RPBE's"}, "reaction_energy_eV": {"rev-vdW-DF2": -0.46, "r²SCAN+rVV10": -0.54, "optB88-vdW": -0.39, "RPBE": -0.58, "range": "0.19 eV, 39% of their mean size (0.15 eV without RPBE)", "signs": "agree"}, "rates": {"about": "By transition-state theory, at kT/h over the highest in free energy of the top and the two sides, with no tunnelling, diffusion or count of equivalent paths. Where two fragments meet, a constant is per site, and is to be multiplied by both coverages. The adsorbate's atoms vibrate harmonically on a rigid slab, with imaginary modes and those under 50 cm⁻¹ raised to that, which understates the entropy of what is loosely bound.", "°C": [200, 300, 400], "forward": {"rev-vdW-DF2_zero_point_change_to_the_top_eV": -0.15, "rev-vdW-DF2_prefactor_over_the_top_at_300_°C_per_s": "1.3e+13", "log10_rate_constant_per_s": {"rev-vdW-DF2": [10.3, 10.9, 11.3], "r²SCAN+rVV10": [10.2, 10.8, 11.2], "optB88-vdW": [9.7, 10.3, 10.8], "RPBE": [10.7, 11.2, 11.6], "range": [1.0, 0.9, 0.8], "range_without_RPBE": [0.6, 0.6, 0.5]}}, "backward": {"rev-vdW-DF2_zero_point_change_to_the_top_eV": 0.0, "rev-vdW-DF2_prefactor_over_the_top_at_300_°C_per_s": "2.6e+12", "log10_rate_constant_per_s": {"rev-vdW-DF2": [3.1, 4.8, 5.9], "r²SCAN+rVV10": [2.2, 4.0, 5.3], "optB88-vdW": [3.2, 4.8, 6.0], "RPBE": [2.3, 4.0, 5.3], "range": [1.0, 0.8, 0.7], "range_without_RPBE": [1.0, 0.8, 0.7]}}, "from_the_gas": {"about": "Of an ideal gas that is trapped at every collision, and then either leaves or takes this step, on 15 sites a nm².", "collisions_per_site_and_s_at_10_Pa": [12000.0, 11000.0, 10000.0], "log10_chance_per_collision": {"rev-vdW-DF2": [0.0, 0.0, -0.1], "r²SCAN+rVV10": [0.0, 0.0, 0.0], "optB88-vdW": [0.0, 0.0, -0.1], "RPBE": [-6.9, -6.5, -6.1], "range": [6.9, 6.5, 6.1], "range_without_RPBE": [0.0, 0.0, 0.1]}}}, "in_rev-vdW-DF2": {"apart": {"CH3CHO*": "C to 1 Rh; O to 1 Al and 1 Rh", "CH3CO*": "C to 1 Al and 1 Rh; O to 1 Al", "H*": "H to 1 Al and 2 Rh"}, "along_the_path": {"before": {"eV_against_the_top_on_the_structures_mesh": -0.06, "parting_C5–H6_Å": 1.22, "bonded": "C to 1 Al and 1 Rh; H to 1 Rh; O to 1 Al"}, "top": {"eV_against_the_top_on_the_structures_mesh": 0.0, "parting_C5–H6_Å": 1.52, "bonded": "C to 1 Al and 1 Rh; H to 1 Rh; O to 1 Al"}, "after": {"eV_against_the_top_on_the_structures_mesh": -0.82, "parting_C5–H6_Å": 4.21, "bonded": "C to 1 Al and 1 Rh; H to 1 Al and 2 Rh; O to 1 Al"}}, "at_the_top": {"bonds_to_the_slab_Å": {"C5–Rh(s)": [2.12], "C5–Al(s)": [2.42], "H6–Rh(s)": [1.67], "O7–Al(s)": [1.84]}, "own_bonds_Å": {"C1–H2": 1.1, "C1–H3": 1.1, "C1–H4": 1.1, "C1–C5": 1.52, "C5–O7": 1.33}, "bader_charge_e": -0.76, "bader_charges_e": {"C1": 0.03, "H2": 0.03, "H3": 0.04, "H4": 0.01, "C5": 0.49, "H6": -0.08, "O7": -1.27}, "work_function_eV": {"clean": 5.05, "with_it": 4.85}, "d_band_centre_of_the_bonded_atoms_when_clean_eV": -1.61, "largest_move_of_a_slab_atom_Å": 0.25, "wavenumbers_cm-1": "626i 73 156 169 216 245 327 452 607 721 916 959 1052 1198 1335 1405 1413 1699 2929 2996 3032", "structure_Å": "C1 0.00 0.00 2.96; H2 -0.66 -0.37 3.75; H3 0.42 0.96 3.28; H4 0.82 -0.71 2.80; C5 -0.80 0.25 1.69; H6 -1.27 -1.19 1.53; O7 -1.93 0.92 1.90; Al(s) -2.48 1.06 0.14; Rh(s) 0.25 0.82 -0.06; Rh(s) -1.39 -1.50 -0.11"}}, "notes": ["No barrier was sought between the gas and its adsorbed state."], "run_times": ["a search for a fragment's poses with the learned potential PET-MAD (71 atoms): 324 s on 16 vCPUs (AMD EPYC).", "a search for a step's saddles with the learned potential PET-MAD (71 atoms): 254 s on 16 vCPUs (AMD EPYC).", "rev-vdW-DF2 search for a saddle and its ends in our DFT code, with the learned potential PET-MAD choosing the steps, 2 runs (71 atoms): 305 to 671 s each on 16 vCPUs (AMD EPYC).", "rev-vdW-DF2 relaxation of a slab in our DFT code (64 atoms): 21 s on 16 vCPUs (AMD EPYC).", "rev-vdW-DF2 single point on a slab in our DFT code, with a search for lower electronic states, 3 runs (64 to 71 atoms): 12 to 164 s each on 16 vCPUs (AMD EPYC).", "r²SCAN+rVV10 single point on a slab in our DFT code, with a search for lower electronic states, 2 runs (64 to 71 atoms): 55 to 106 s each on 16 vCPUs (AMD EPYC).", "optB88-vdW single point on a slab in our DFT code, with a search for lower electronic states, 2 runs (64 to 71 atoms): 19 to 35 s each on 16 vCPUs (AMD EPYC).", "RPBE single point on a slab in our DFT code, with a search for lower electronic states, 2 runs (64 to 71 atoms): 16 to 20 s each on 16 vCPUs (AMD EPYC).", "searches for saddles and their ends with a learned potential, and not DFT (71 atoms): 17 s on one shared H100.", "rev-vdW-DF2 force constants of an adsorbate by finite differences in our DFT code, 2 runs (71 atoms): 180 to 256 s each on 16 vCPUs (AMD EPYC)."]}